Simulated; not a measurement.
{"formula": "TeO2", "space_group": "C2/c", "property": "self-trapping of a carrier as a small polaron", "of": {"carrier": "hole"}, "method": {"name": "r²SCAN+rVV10 supercell at one k-point, searched from several distortions in PBEsol, with the carrier's self-interaction avoided by taking its energy from an orbital of the distorted, neutral cell and its forces from a run with a twentieth of it, and corrected for the cell's size", "program": "VASP 6.6.1, with our DFT code for the permittivities, and pydefect 0.10.1 for the correction", "known_error": "In 34 cases in oxides and halides, of which only three were free holes, it agreed with measurement on whether a carrier traps itself."}, "notes": ["A starting distortion around a single atom was calculated for O and Te.", "The values leave out spin–orbit coupling.", "The remaining notes are on the crystal's structure and ground state.", "The gap in r²SCAN+rVV10 is typically 20 to 30% too narrow, by our tests."], "structure": {"cell": {"a": 7.236, "b": 4.925, "c": 5.256, "beta": 101}, "sites": [["Te", "4e", 0, 0.1785, 0.25], ["O", "8f", 0.1559, 0.0791, 0.6155]], "relaxed_in": "r²SCAN+rVV10", "starting_structure": "a calculated one from the Alexandria database"}, "values": {"trapping_energy_eV": 0.0}, "ground_state": {"method": "r²SCAN+rVV10", "program": "our DFT code", "energy_above_hull_meV_per_atom": 11, "magnetic_order": "none"}, "notes_on_the_results": {"notes": ["The supercell has 48 atoms, and its images lie 9.5 Å apart. In that cell, at one mean-value k-point, away from Γ, VASP relaxed four starting distortions with PBEsol, and then with r²SCAN+rVV10 the lowest that stayed localised and the likeliest that didn't. In r²SCAN+rVV10, at that k-point, the undistorted cell's highest filled orbital is 73% on O and 27% on Te, counting only what lies within spheres about the atoms. The hole's level is the energy of the highest filled orbital of the distorted, neutral cell.", "A localised hole is only metastable, and costs 0.25 eV more than a free one at the valence-band top. So the trapping energy is given as 0. Its level lies 0.88 eV above that edge, and the distortion costs 1.13 eV.", "The carrier is shared by two O, which close from 2.47 to 2.23 Å and hold 40% of its orbital each.", "These energies already include pydefect's correction for the cell's small size, mostly for the ions' polarisation beyond it. It lowers the hole's energy by 0.30 eV and deepens its level by 0.55 eV, but those parts depend on the supercell, and only the totals belong to the crystal. The correction uses a high-frequency permittivity of 3.7 to 5.3 by axis, and a static permittivity of 5 to 21 by axis.", "The remaining notes are on the crystal's structure and ground state.", "The crystal lies 11 meV per atom above another structure of this formula, a measured one (COD 1530871) in space group P4_32_12, whose strongest bonds, judged by their lengths, form a three-dimensional network."]}, "run_times": {"this_property": ["Our DFT code, r²SCAN single point, 2 runs (6 atoms): 4 s (128 k-points) and 5 s (400 k-points) on 4 vCPUs (AMD EPYC).", "Our DFT code, r²SCAN single point with band energies, 3 runs (6 atoms, 128 k-points): from 5 s (bands at 58 k-points) to 10 s (bands at 180 k-points) on 4 vCPUs (AMD EPYC), summing to 20 s.", "Our DFT code, r²SCAN DFPT Γ-point phonons, permittivity and Born charges with their ground state (6 atoms, 128 k-points, further k-points of its own for the field's response): 16 s on 16 vCPUs (AMD EPYC).", "pydefect, finite-size charge corrections, 4 runs: 3 to 5 s each on 4 vCPUs (AMD EPYC), summing to 16 s."]}}